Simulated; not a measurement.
{"formula": "Ba4Cd3Tl", "space_group": "I4/mmm", "property": "electric field gradients and quadrupole couplings", "method": {"name": "r²SCAN", "program": "dft", "known_error": "In our tests on 74 crystals, 83 quadrupole couplings of various elements lay typically 10% from the measured ones, and within 25% four times in five, though small ones can be far off."}, "notes": ["The gradients are for atoms at rest. Vzz is the tensor's principal value of largest size. A coupling is the size of eQVzz/h, for the isotope's tabulated quadrupole moment Q (Stone, IAEA, INDC(NDS)-0833, 2021). A site's number counts its element's sites in the structure's order.", "Spin–orbit coupling is left out, which can move the gradients at and beside Tl. In our tests it moved some heavy elements' by next to nothing, and Bi's in Bi₂Se₃ by over half.", "We haven't compared a gradient at Tl with measurement, so the known error doesn't cover it."], "caution": "Some of these results are doubtful; see the notes after them.", "values": {"sites": {"Ba": {"Vzz_1e21_V_per_m2": -1.26, "asymmetry": 0.81, "Vzz_axis": "at right angles to c", "isotope": "137Ba", "quadrupole_coupling_size_MHz": 7.2, "highest_NQR_line_MHz": 3.97}, "Cd1": {"Vzz_1e21_V_per_m2": -2.73, "asymmetry": 0.0}, "Cd2": {"Vzz_1e21_V_per_m2": 0.95, "asymmetry": 0.0}, "Tl": {"Vzz_1e21_V_per_m2": -0.7, "asymmetry": 0.0}}}, "structure": {"cell": {"a": 5.999, "c": 16.962}, "sites": [["Ba", "8g", 0, 0.5, 0.1248], ["Cd", "2a", 0, 0, 0], ["Cd", "4e", 0, 0, 0.2503], ["Tl", "2b", 0, 0, 0.5]], "relaxed_in": "r²SCAN", "starting_structure": "a calculated one from the Alexandria database"}, "ground_state": {"method": "r²SCAN", "program": "dft", "energy_above_hull_meV_per_atom": 0, "magnetic_order": "none"}, "notes_on_the_results": {"notes": ["At Cd1, Cd2 and Tl, a coarser mesh of k-points may change the gradient by up to a quarter, or by 0.04 × 10²¹ V/m² where it is small.", "Where the asymmetry is near 1, Vzz's sign and axis say little."]}, "run_times": {"this_property": ["r²SCAN single point with electric field gradients, 2 runs (8 atoms): 11 s (800 k-points) and 15 s (1,600 k-points) on 16 vCPUs (Intel Xeon)."]}}